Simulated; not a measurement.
{"formula": "ZnGeP2", "space_group": "I-42d", "property": "how the gap and the moments change with volume and pressure", "method": {"name": "a calculation under pressure, starting from the crystal as relaxed in r²SCAN", "program": "our DFT code", "run_in": "r²SCAN", "as_run": ["Our DFT code calculated the response to pressure, in r²SCAN."], "in_general": "The crystal is held at 2% less and more volume, or 1% if its gap is narrow, with its shape and atoms relaxed, in the ground state's own method and magnetic order. The gap is that method's own, and not a hybrid's. No slope counts where the two sides differ widely, as when another band edge or spin state takes over. Our DFT code or VASP gives each cell's forces, stress, moments and levels. Our DFT code relaxes the atoms, and our own scripts do so for VASP, whose stress they correct for its cutoff. They also choose the cells and take differences."}, "values": {"gap's_slope_with_the_logarithm_of_the_volume_in_eV": 1.32, "gap's_slope_with_pressure_in_meV_per_GPa": -15.6, "least_direct_gap's_slope_with_the_logarithm_of_the_volume_in_eV": 2.08, "growth_of_the_moments_for_1%_more_volume_in_%": null, "bulk_modulus_under_hydrostatic_pressure_in_GPa": 85}, "structure": {"cell": {"a": 5.447, "c": 10.73}, "sites": [["Zn", "4a", 0, 0, 0], ["Ge", "4b", 0, 0, 0.5], ["P", "8d", 0.2542, 0.25, 0.125]], "relaxed_in": "r²SCAN", "starting_structure": "a measured one from the Crystallography Open Database"}, "notes_on_the_results": {"notes": ["Our DFT code calculated the response to pressure, in r²SCAN.", "Under pressure: with 2% less and more volume (steps of 0.02 in ln V), and the shape and atoms relaxed, the pressure changes by +1.77 and −1.62 GPa, which is a bulk modulus of 84.5 GPa. Each 1% of volume changes a by 0.34% and c by 0.32%.", "The r²SCAN gap changes by −28 meV when squeezed and by +25 meV when stretched, so dE/d ln V is 1.32 eV and dE/dP is −15.6 meV per GPa.", "The least direct gap changes by −43 meV when squeezed and by +41 meV when stretched, so its dE/d ln V is 2.08 eV and its dE/dP is −24.6 meV per GPa."]}, "run_times": {"this_calculation": ["Our DFT code, r²SCAN relaxation in a fixed cell, 5 runs (8 atoms, 245 k-points): from 11 s to 48 s (both of those: 1 step) on 4 vCPUs (Intel Xeon), summing to 2.6 min.", "Our DFT code, r²SCAN single point with band energies, 3 runs (8 atoms, 75 k-points, bands at 42 k-points): 21 to 22 s each on 4 vCPUs (Intel Xeon), summing to 64 s.", "Together these used 15 vCPU-minutes."]}}